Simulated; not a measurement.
{"formula": "Ti3IrN", "space_group": "Cmcm", "property": "Mössbauer parameters", "of": {"nucleus": "193Ir"}, "method": {"name": "r²SCAN", "program": "dft", "known_error": "These runs use's own PAW data, which differ from the ground state's."}, "notes": ["Spin–orbit coupling is left out, which can move the gradients at and beside Ir. In our tests it moved some heavy elements' by next to nothing, and Bi's in Bi₂Se₃ by over half."], "structure": {"cell": {"a": 2.986, "b": 10.969, "c": 8.204}, "sites": [["Ti", "4c", 0, 0.047, 0.25], ["Ti", "8f", 0, 0.3732, 0.0519], ["Ir", "4c", 0, 0.7432, 0.25], ["N", "4a", 0, 0, 0]], "relaxed_in": "r²SCAN", "starting_structure": "a calculated one from the Alexandria database"}, "values": {"sites": {"Ir": {"isomer_shift_mm_per_s": 2.03, "quadrupole_splitting_mm_per_s": -3.05, "Vzz_1e21_V_per_m2": -18.0, "asymmetry": 0.78, "Vzz_axis": "along c"}}}, "ground_state": {"method": "r²SCAN", "program": "dft", "energy_above_hull_meV_per_atom": 12, "magnetic_order": "none"}, "notes_on_the_results": {"notes": ["The parameters are for atoms at rest. Velocities are for the γ ray of 73 keV. The splitting has the sign of eQVzz, for the ground level's tabulated quadrupole moment Q of +751 mb (Stone, IAEA, INDC(NDS)-0833, 2021).", "By Löwdin's projections in the DFT code, Ir's d orbitals hold 7.97 electrons, and dxy + dx²−y² − (dxz + dyz)/2 − dz² is −0.06, with z along the axis of Vzz. These counts move charge from anions to cations, so they compare only between sites with like neighbours, and to about 0.03 electron. A positive imbalance makes Vzz more positive, but uneven p orbitals, which aren't counted, often outweigh it.", "The isomer shift is against Ir metal, from the density at the nucleus by a straight line that is fitted to the measured shifts of 7 sites. So few sites make the known error itself unsure, and five of them are complex ions, which we calculated in salts of our own choice.", "The remaining notes are on the crystal's structure and ground state.", "The crystal lies 12 meV per atom above another structure of this formula, one from Alexandria in space group Imma."]}, "run_times": {"this_property": ["r²SCAN single point with electric field gradients (10 atoms, 2,916 k-points): 83 s on 4 vCPUs (Intel Xeon).", "r²SCAN single point with electric field gradients on a coarser k-mesh as a check (10 atoms, 1,470 k-points): 33 s on 4 vCPUs (Intel Xeon).", "r²SCAN single point (10 atoms, 648 k-points): 28 s on 4 vCPUs (AMD EPYC).", "Together these used 9.6 vCPU-minutes."]}}